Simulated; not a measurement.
{"formula": "Ba3MnUS6", "space_group": "R-3c", "property": "refractive index and optical absorption", "method": {"name": "r²SCAN+rVV10 by independent particles, moved to HSE06's gap, without excitons, local fields, phonons or spin–orbit coupling", "program": "dft", "known_error": "We have no test on magnets, and in our tests on 54 other crystals with direct gaps over 1.2 eV, it missed the refractive index measured below the gap by 3% on average."}, "notes": ["Spin–orbit coupling, which is left out, splits a partly filled f shell, and may change the gap and this spectrum markedly.", "The onsets share the error of HSE06's gap. We have no test on such magnets, and in our tests on four magnetic dioxides of actinides HSE06 missed the measured gap by 0.3 eV on average.", "The remaining notes are on the crystal's structure and ground state.", "A partly filled 5f shell has several states in r²SCAN, and a calculation can end in one that is up to 0.1 eV per atom above the lowest, with another gap and another ranking of the magnetic orders.", "The ground state's moments on uranium are the spins alone, without the orbital moments that spin–orbit coupling brings. The real moments on uranium, and their order, may be quite different, or they may vanish.", "r²SCAN puts the filled 5f levels of uranium too high and the empty ones too low, so the real gap may be much wider than r²SCAN's.", "With spin–orbit coupling a gap in r²SCAN+rVV10 is usually too narrow, so it needn't be nearer the real one than the gap without.", "r²SCAN+rVV10 can choose the wrong magnetic order, or give one to a crystal that really has none."], "caution": "Some of these results are doubtful; see the notes after them.", "structure": {"cell": {"a": 12.041, "c": 13.624}, "sites": [["Ba", "18e", 0.3802, 0, 0.25], ["Mn", "6b", 0, 0, 0], ["U", "6a", 0, 0, 0.25], ["S", "36f", 0.0258, 0.1805, 0.3825]], "relaxed_in": "r²SCAN+rVV10", "starting_structure": "a calculated one from the Materials Project"}, "values": {"refractive_index_at_long_wavelengths": 2.35, "electronic_permittivity": 5.54, "refractive_index_at_589_nm": 2.54, "refractive_index_at_589_nm_by_polarisation": {"across c": 2.4, "along c": 2.81}, "birefringence_at_long_wavelengths": 0.217, "birefringence_at_589_nm": 0.412, "abbe_number": null, "onset_of_direct_absorption_at_1_per_μm_eV": 2.52, "onset_above_band_gap_eV": 0.31, "onset_of_direct_absorption_at_10_per_μm_eV": 2.61, "direct_absorption_at_589_nm_per_μm": 0, "efficiency_of_an_ideal_solar_cell_0.5_μm_thick_by_direct_absorption_percent": 13.1}, "ground_state": {"method": "r²SCAN+rVV10", "program": "dft", "energy_above_hull_meV_per_atom": 0, "magnetic_order": "antiferromagnetic", "kind_of_order_is_decided_in_this_method": false}, "notes_on_the_results": {"notes": ["Every transition is moved up by 1.48 eV, which makes the least direct gap 2.23 eV, as in HSE06. That is also its band gap, to within 0.02 eV.", "The transition across r²SCAN+rVV10's least direct gap is weak: its Kane energy 2|p|²/m is 0.01 eV, as a mean over polarisations (0.01 across c and 0.03 along c). That is summed over the 2 transitions within about 0.03 eV of the lowest. The first transition at that point whose mean Kane energy is 1 eV or more lies 2.10 eV higher.", "Some polarisation reaches 1 per μm at 2.27 eV, but from 2.33 to 2.52 eV none does, and only at 2.57 eV do they all. By axis, it is first reached at 2.53 eV across c and 2.52 eV along c. In between, the strongest absorption falls back to 0.51 per μm, at 2.43 eV.", "Up to 9 eV, the mean ε₂, smoothed, has peaks of 2.8 at 2.7 eV and 8.7 at 8.2 eV.", "The mean index rises by 0.4972 from 656 to 486 nm, for an Abbe number of 3.1, which doesn't count, since the crystal absorbs at or near those wavelengths.", "Sunlight (AM1.5G) offers 10.4 mA/cm² above the band gap of 2.21 eV, of which a film 500 nm thick on a mirror, with no reflection at its front, absorbs 7.5. With only the radiative loss of a perfect absorber with that gap, a film's efficiency would be 13.1%. That is as uncertain as the absorption near the edge.", "The shift exceeds the gap that it corrects, so the strength of the absorption near the edge is uncertain. Where that absorption is strong, the index is uncertain too, even at long wavelengths. In a magnet one shift for all transitions is crude, and those within an ion's own shell, which colour many such crystals, are missing. With uranium, spin–orbit coupling could lower the edge by anything from almost nothing to about 1.2 eV, depending on which states form it. If p, d or f levels of uranium form a band edge, spin–orbit coupling mixes them, which can brighten a weak or forbidden transition, though not one that parity forbids, and can shrink the spread between polarisations. r²SCAN+rVV10 misplaces the f levels of uranium, so the transitions from or to them are unreliable.", "The order of its spins splits polarisations that the given structure makes alike, so the spread of the onsets is unsure, and the birefringence may owe something to that order.", "A weaker band lies below the main absorption, and the onset at 1 per μm may be either's.", "The remaining notes are on the crystal's structure and ground state.", "The magnetic order is undecided, since the states that were compared may fill their orbitals differently.", "The ground state's band edges weren't searched for again with spin–orbit coupling, so its gap with that may be too wide."]}, "run_times": {"this_property": ["HSE06 single point with band energies, 2 runs (44 atoms, 4 k-points, bands at 7 k-points, spin-polarised): 22 to 23 min each on 32 vCPUs (AMD EPYC).", "PBEsol+U single point, 2 runs (44 atoms, 4 k-points, spin-polarised): 57 s to 1.7 min each on 4 vCPUs (AMD EPYC).", "PBEsol+U search for the lowest filling of the orbitals (44 atoms, 4 k-points, spin-polarised, light settings): 2.3 min on 16 vCPUs (AMD EPYC).", "r²SCAN+rVV10 single point with independent-particle optics (44 atoms, 54 k-points, 333 empty bands, spin-polarised): 2.5 h on 32 vCPUs (AMD EPYC).", "r²SCAN+rVV10 single point with independent-particle optics (44 atoms, 54 k-points, 1 k-point for the optics, 194 empty bands, spin-polarised): 4.0 min on 16 vCPUs (AMD EPYC).", "Together these used 105 vCPU-hours."]}}